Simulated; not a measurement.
{"formula": "Cs2LiNbSe4", "space_group": "Fddd", "property": "spin–orbit splittings at the band edges", "method": {"name": "r²SCAN with spin–orbit coupling", "program": "dft", "known_error": "In our tests on 11 semiconductors with no atom heavier than tellurium, r²SCAN's split-off energies were typically 5% under the measured ones (in Carrier and Wei, arXiv:cond-mat/0403409), while its gaps are usually too narrow, and its spin splittings have had only one test against measurement (Sakano et al., arXiv:1205.3005)."}, "notes": ["The bands, and so the gap, were made self-consistent with spin–orbit coupling, with no atom moved.", "The crystal has an inversion, which with time reversal keeps every level twofold, so no band's spins are split.", "The remaining notes are on the crystal's structure and ground state.", "The gap in r²SCAN+rVV10 is typically 20 to 30% too narrow, by our tests."], "structure": {"origin_choice": 2, "cell": {"a": 6.191, "b": 14.155, "c": 25.219}, "sites": [["Cs", "16g", 0.125, 0.125, 0.4466], ["Li", "8a", 0.125, 0.125, 0.125], ["Nb", "8b", 0.125, 0.125, 0.625], ["Se", "32h", 0.1049, 0.2783, 0.9292]], "relaxed_in": "r²SCAN+rVV10", "starting_structure": "a calculated one from the Open Quantum Materials Database"}, "values": {"r²SCAN_gap_without_the_coupling_eV": 2.16, "r²SCAN_gap_with_the_coupling_eV": 2.15, "valence_top_at": "Γ", "conduction_bottom_at": "Γ", "valence_spin_splitting_meV": 0, "valence_spin_splitting_coefficient_α_eV_Å": 0, "conduction_spin_splitting_meV": 0, "conduction_spin_splitting_coefficient_α_eV_Å": 0}, "ground_state": {"method": "r²SCAN+rVV10", "program": "dft", "energy_above_hull_meV_per_atom": 0, "magnetic_order": "none"}, "notes_on_the_results": {"notes": ["Without the coupling, neither edge is a threefold level that lies clear of the other bands, so no split-off energy is given."]}, "run_times": {"this_property": ["r²SCAN single point, 2 runs (16 atoms): 10 s (20 k-points) and 19 s (80 k-points) on 4 vCPUs (Intel Xeon).", "r²SCAN single point with band energies (16 atoms, 20 k-points, bands at 45 k-points): 22 s on 16 vCPUs (Intel Xeon).", "r²SCAN single point with band energies (16 atoms, 20 k-points, bands at 4 k-points): 12 s on 4 vCPUs (Intel Xeon).", "r²SCAN+SOC single point with band energies (16 atoms, 20 k-points, with a search for the band edges over many further k-points): 39 s on 16 vCPUs (Intel Xeon).", "Together these used 19 vCPU-minutes."]}}